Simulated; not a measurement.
{"material": "amorphous Ge₂₄Te₄₄Se₃₂", "family": "selector and phase-change alloys", "design": {"base": "Te", "second": "Se", "second_percent": 32, "third": "Ge", "third_percent": 24, "fourth": null, "fourth_percent": 0}, "nominal_atomic_percent": {"Ge": 24.0, "Se": 32.0, "Te": 44.0}, "method": "One cell of this glass, which learned potentials quenched from the melt and DFT then relaxed. One cell's values scatter about the glass's. The melts were cooled under a load, which was chosen to bring six trial glasses near their measured densities. So fast a quench leaves more disorder than a real glass has, and the composition may really crystallise or unmix. VASP then calculated the cells in r²SCAN+rVV10 at one k-point, without spin. A cell counts as relaxed if no force is over 0.15 eV/Å. A learned potential proposes how the ions follow a strain or a field, and directions in which it slides are pinned. That can leave one cell's modulus a fifth too high. The moduli are Voigt's averages, an upper bound. Neighbours are counted within 0.4 Å of the sum of their covalent radii but not across four-membered rings, and their means are over the atoms. The mean bond length averages each kind of bond's median. The formation energy is from the elements' crystals and molecules, whose runs had their own cutoff and k-meshes, with no correction. The electrons' responses are plain r²SCAN's. The spectrum is of independent electrons on a finer mesh, with the empty bands raised by HSE06's shift. Tauc's line is fitted where α is 100,000 to 400,000 per cm. The index is at 1550 nm, from that spectrum alone. The index leaves out the defects' absorption, below the Tauc gap or under 0.25 eV in r²SCAN. A nearly gapless cell's index can be a fifth from the others'.", "check_against_measurements": {"summary": "Against measurements on chalcogenide films and glasses, this method's mean error, and its root-mean-square error in a change, were: density 3% low and 4% (32 cases, and 1 with no value); Young's modulus 14% low and 20% (32 cases); index 7% high and 11% (18 cases); dielectric constant κ 4% high and 24% (8 cases, and 2 with no value); Tauc gap 22% low and 29% (27 cases). Over amorphous materials of all sorts, they were 1% high and 2% for 50 bond lengths, and 1% high and 13% for 53 coordination numbers. Between like materials the Tauc gap did no better than predicting no change. There were too few cases to judge dielectric constant κ. No formation energy or thermal conductivity was compared.", "properties": {"density": {"bar": "met", "least_change_taken_as_resolved": "10%"}, "Young's modulus": {"bar": "missed, with an error in a change of 20%, against a bar of 13% and 44% for predicting no change", "least_change_taken_as_resolved": "22%"}, "refractive index": {"bar": "missed, with an error in a change of 11%, against a bar of 3.5% and 22% for predicting no change", "least_change_taken_as_resolved": "13%"}, "mean bond length": {"bar": "missed, with an error in a change of 2.7% among films, against a bar of 2% and 22% for predicting no change", "least_change_taken_as_resolved": "4%"}, "mean coordination number": {"bar": "missed, with an error in a change of 13% (15% among films), against a bar of 10% and 69% for predicting no change", "least_change_taken_as_resolved": "17%"}}, "failed": {"Tauc gap, between like materials": "an error in a change of 29%, against a bar of 9% and 24% for predicting no change"}}, "atoms_in_the_cell": {"Ge": 24, "Se": 32, "Te": 44}, "density_g_per_cm3": 4.82, "youngs_modulus_gpa": 15.652, "mean_coordination": 2.58, "mean_bond_length_angstrom": 2.561, "formation_energy_ev_per_atom": -0.038, "static_dielectric_constant": 16.467, "refractive_index": 3.448, "tauc_gap_ev": 0.852, "bulk_modulus_gpa": 12.665, "shear_modulus_gpa": 6.048, "electronic_dielectric_constant": 10.452, "hse06_gap_between_levels_at_gamma_ev": 0.747, "failures": [], "structure_from_the_learned_potential": {"cubic_cell_side_angstrom": 14.923, "positions_angstrom": {"Ge": [[5.322, 13.989, 6.976], [1.708, 14.583, 5.507], [2.748, 11.438, 6.784], [9.772, 8.892, 5.157], [14.107, 10.774, 11.804], [12.283, 3.411, 6.756], [3.379, 2.913, 11.422], [5.201, 4.962, 9.965], [7.467, 3.58, 6.793], [4.585, 2.666, 4.72], [14.268, 13.882, 13.943], [11.307, 13.806, 1.028], [13.755, 0.746, 7.441], [5.7, 11.736, 11.858], [13.182, 2.638, 13.431], [9.6, 12.175, 6.771], [14.922, 2.248, 10.054], [7.991, 13.014, 9.359], [9.272, 1.509, 14.439], [8.46, 12.371, 3.174], [1.175, 8.51, 5.667], [5.624, 1.485, 14.375], [8.484, 8.846, 2.168], [14.233, 14.256, 2.751]], "Se": [[13.235, 0.573, 9.776], [7.483, 1.93, 12.95], [4.585, 5.124, 4.455], [2.033, 1.145, 10.545], [14.9, 13.688, 6.91], [2.856, 5.065, 10.531], [6.278, 2.048, 1.666], [8.016, 12.305, 11.611], [5.547, 2.666, 10.469], [0.33, 12.87, 12.054], [0.384, 13.021, 0.996], [11.198, 10.444, 6.312], [10.64, 8.159, 3.053], [9.024, 14.409, 0.814], [14.074, 8.155, 4.477], [7.583, 11.273, 7.744], [12.479, 0.726, 1.933], [11.964, 13.413, 13.705], [0.764, 0.986, 3.77], [6.615, 14.894, 8.923], [4.336, 13.662, 12.044], [4.433, 9.812, 6.592], [1.949, 6.466, 6.619], [11.974, 1.186, 5.95], [9.102, 13.752, 5.117], [6.812, 1.914, 5.199], [10.828, 3.96, 8.594], [6.416, 6.451, 11.403], [0.096, 1.209, 13.904], [12.841, 5.143, 5.264], [0.679, 10.293, 7.152], [2.637, 12.604, 4.658]], "Te": [[12.139, 10.72, 10.066], [3.416, 1.274, 6.781], [5.037, 13.882, 14.555], [9.741, 3.517, 1.096], [7.482, 6.435, 1.93], [14.613, 9.34, 2.266], [8.749, 10.689, 0.34], [1.066, 9.437, 10.542], [11.533, 11.601, 2.43], [3.848, 1.559, 2.493], [4.8, 10.253, 9.893], [4.695, 5.743, 1.947], [6.893, 8.473, 9.896], [9.385, 8.88, 12.998], [1.419, 5.235, 2.342], [10.329, 4.541, 11.784], [12.84, 4.302, 0.475], [14.123, 4.217, 11.511], [2.114, 8.236, 12.768], [5.578, 10.364, 14.187], [5.557, 5.293, 7.403], [4.876, 10.907, 2.227], [9.029, 5.54, 14.203], [2.759, 10.458, 14.209], [9.027, 4.859, 5.182], [12.71, 6.73, 7.391], [2.016, 7.898, 1.687], [12.653, 7.966, 10.322], [3.557, 3.059, 13.986], [3.304, 13.091, 8.662], [8.928, 2.204, 8.499], [0.329, 6.23, 8.555], [10.971, 1.616, 12.428], [0.581, 4.955, 14.661], [13.424, 9.971, 14.201], [10.497, 13.55, 8.813], [11.641, 7.831, 14.211], [7.488, 9.974, 4.366], [5.879, 13.328, 2.801], [9.448, 6.972, 6.894], [0.035, 3.1, 7.539], [3.41, 8.882, 4.331], [9.994, 7.169, 10.577], [13.158, 12.618, 4.467]]}}, "structure_relaxed_by_dft": {"cubic_cell_side_angstrom": 15.045, "positions_angstrom": {"Ge": [[5.369, 14.189, 6.999], [1.801, 14.738, 5.547], [2.85, 11.573, 6.705], [9.679, 9.179, 5.318], [14.193, 10.746, 11.951], [12.348, 3.369, 6.84], [3.521, 2.818, 11.461], [5.219, 5.054, 10.078], [7.456, 3.744, 6.84], [4.607, 2.752, 4.741], [14.342, 13.899, 14.099], [11.447, 13.906, 1.135], [14.0, 0.761, 7.506], [5.765, 11.888, 11.87], [13.236, 2.518, 13.452], [9.703, 12.388, 6.822], [0.086, 2.246, 10.114], [8.022, 13.213, 9.413], [9.415, 1.463, 14.533], [8.492, 12.577, 3.2], [1.166, 8.57, 5.805], [5.729, 1.263, 14.56], [8.513, 9.001, 2.304], [14.424, 14.352, 2.807]], "Se": [[13.518, 0.505, 9.859], [7.553, 1.807, 13.12], [4.425, 5.199, 4.542], [2.108, 1.096, 10.588], [0.098, 13.818, 6.969], [2.883, 4.988, 10.702], [6.279, 2.168, 1.66], [8.098, 12.429, 11.633], [5.713, 2.763, 10.524], [0.36, 12.789, 12.296], [0.409, 13.114, 1.03], [11.255, 10.584, 6.506], [10.629, 8.305, 3.291], [9.166, 14.611, 0.95], [14.199, 8.062, 4.654], [7.644, 11.51, 7.753], [12.671, 0.701, 1.971], [12.044, 13.417, 13.929], [0.792, 1.01, 3.826], [6.578, 0.014, 9.054], [4.412, 13.764, 12.308], [4.424, 9.839, 6.564], [1.963, 6.689, 7.055], [12.131, 1.132, 6.066], [9.221, 13.935, 5.131], [6.844, 2.057, 5.221], [10.862, 3.91, 8.632], [6.353, 6.633, 11.479], [0.044, 1.109, 13.937], [12.755, 5.093, 5.323], [0.699, 10.558, 7.009], [2.944, 12.869, 4.649]], "Te": [[12.142, 10.861, 10.294], [3.471, 1.402, 6.811], [5.25, 13.761, 14.88], [9.969, 3.595, 0.927], [7.46, 6.574, 1.798], [14.585, 9.183, 2.385], [9.043, 10.819, 0.462], [1.013, 9.544, 10.538], [11.725, 11.695, 2.505], [3.845, 1.678, 2.49], [4.903, 10.543, 9.787], [4.776, 5.792, 2.035], [6.867, 8.593, 9.898], [9.514, 9.085, 13.339], [1.472, 5.066, 2.158], [10.384, 4.628, 11.832], [13.015, 4.283, 0.309], [14.16, 4.156, 11.579], [2.117, 8.207, 12.646], [5.754, 10.127, 13.803], [5.511, 5.44, 7.524], [5.052, 11.292, 2.569], [8.964, 5.421, 14.175], [3.05, 10.312, 14.128], [8.874, 5.185, 5.217], [12.625, 6.741, 7.438], [1.875, 7.796, 1.806], [12.56, 8.096, 10.26], [3.653, 2.806, 14.042], [3.361, 13.196, 8.646], [8.942, 2.202, 8.408], [0.128, 6.165, 8.724], [11.042, 1.504, 12.46], [0.701, 4.771, 14.581], [13.598, 9.903, 14.359], [10.51, 13.823, 8.865], [11.822, 7.807, 14.234], [7.306, 10.237, 4.37], [6.053, 13.838, 2.863], [9.485, 7.143, 7.03], [0.005, 3.213, 7.607], [3.339, 8.784, 4.376], [9.945, 7.209, 10.728], [13.338, 12.747, 4.531]]}}, "run_times": ["melt and quench on a learned NEP in LAMMPS, and an anneal on PET-MAD-S 1.6, 6 runs (100 atoms): 1,171 to 1,308 s each on 4 vCPUs (AMD EPYC).", "r²SCAN+rVV10 relaxation in VASP, 6 runs (100 atoms): 753 to 2,886 s each on 16 vCPUs (AMD EPYC, Intel Xeon).", "r²SCAN response to a field in VASP, 3 runs (100 atoms): 1,584 to 3,858 s each on 16 vCPUs (AMD EPYC, Intel Xeon).", "r²SCAN+rVV10 force constants in VASP, 3 runs (100 atoms): 652 to 887 s each on 16 vCPUs (AMD EPYC).", "r²SCAN+rVV10 elastic constants in VASP, 6 runs (100 atoms): 837 to 1,919 s each on 16 vCPUs (AMD EPYC).", "HSE06 levels in VASP, 4 runs (100 atoms): 171 to 1,201 s each on 16 vCPUs (AMD EPYC).", "r²SCAN optical spectrum in VASP, 4 runs (100 atoms): 451 to 981 s each on 16 vCPUs (AMD EPYC, Intel Xeon).", "r²SCAN response to a field in VASP, with no result: 97 s on 16 vCPUs (Intel Xeon)."]}